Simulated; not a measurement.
{"formula": "Na2BiPuS4", "space_group": "P2/m", "property": "magnetic ground state among collinear orders", "method": {"name": "r²SCAN", "program": "dft", "known_error": "On compounds of Ce, Yb and the actinides in our tests, it told rightly whether a magnet has a net moment or is an antiferromagnet in 29 of 41, and gave moments to 30 of 43 that have no magnetic order."}, "notes": ["The moments are spins alone, and a site's is that within a sphere whose radius is about 0.4 of its atom's shortest bond.", "The values with spin–orbit coupling rest on a further run, with no atom moved and the spins started along c. All the others leave it out. A small change in an actinide's spin doesn't show that the coupling matters little.", "A partly filled 5f shell has several states in r²SCAN, and a calculation can end in one that is up to 0.1 eV per atom above the lowest, with another gap and another ranking of the magnetic orders.", "The moments on plutonium are the spins alone, without the orbital moment, which opposes the spin and is usually as large or larger. The real moments on plutonium, and their order, may be quite different, or they may vanish. With five 5f electrons plutonium's real moment is about 1 μB at most, and with six it is zero, so a larger spin here doesn't mean a larger real moment.", "r²SCAN puts the filled 5f levels of plutonium too high and the empty ones too low, so the real gap may be much wider than r²SCAN's.", "The ground state's two gaps alone don't show whether spin–orbit coupling has inverted the bands.", "With spin–orbit coupling a gap in r²SCAN is usually too narrow, unless the bands are inverted, so it needn't be nearer the real one than the gap without."], "caution": "Some of these results are doubtful; see the notes after them.", "values": {"magnetic_order": "antiferromagnetic", "kind_of_order_is_decided_in_this_method": true, "net_moment_μB_per_formula_unit": 0.0, "site_moments_μB": {"Pu": [4.73, -4.73]}, "with_spin_orbit": {"sizes_of_spin_moments_μB": {"Pu": 4.54}}, "without_it_on_the_same_k_points": {"sizes_of_spin_moments_μB": {"Pu": 4.73}}, "list_of_orders": [{"order": "the ground state's order (spins opposed in all of the Pu–Pu pairs at 4.09 Å and half at 7.05 Å)", "energy_meV_per_magnetic_atom": -2.5}, {"order": "spins opposed in all of the Pu–Pu pairs at 4.09 Å and all at 7.05 Å", "energy_meV_per_magnetic_atom": -2.4}, {"order": "spins opposed in all of the Pu–Pu pairs at 4.09 Å and none at 7.05 Å", "energy_meV_per_magnetic_atom": -1.7}, {"order": "spins opposed in none of the Pu–Pu pairs at 4.09 Å and half at 7.05 Å", "energy_meV_per_magnetic_atom": -1.4}, {"order": "parallel spins", "energy_meV_per_magnetic_atom": 0}]}, "structure": {"cell": {"a": 7.048, "b": 4.085, "c": 7.054, "beta": 109.54}, "sites": [["Na", "1a", 0, 0, 0], ["Na", "1e", 0.5, 0.5, 0], ["Bi", "1f", 0, 0.5, 0.5], ["Pu", "1g", 0.5, 0, 0.5], ["S", "2m", 0.2482, 0, 0.7361], ["S", "2n", 0.2579, 0.5, 0.2666]], "relaxed_in": "r²SCAN", "starting_structure": "a calculated one from the Alexandria database"}, "ground_state": {"method": "r²SCAN", "program": "dft", "energy_above_hull_meV_per_atom": 0}, "notes_on_the_results": {"notes": ["By their coarse meshes of k-points, the list's energies can be several meV off.", "Spins are opposed in all of the Pu–Pu pairs at 4.09 Å. The spins form alternating (011) layers, 3.5 Å apart.", "This is the lowest state found from eight collinear starts. The list's distances and energies, per Pu, are from rougher runs with fewer k-points, on the structure relaxed from parallel spins. With the full k-points, and relaxed only where that promised a gain, this state lies 1.8 meV per Pu below parallel spins. Relaxing this order promised next to no gain, so its structure is the one to which the parallel start relaxed. The list leaves out further states, from −0.9 up."]}}